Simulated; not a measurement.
{"formula": "Y3MgSc3Se8", "space_group": "R-3m", "property": "band gap", "method": {"name": "HSE06, without phonons or spin–orbit coupling", "program": "dft", "known_error": "In our tests HSE06 closed several narrow gaps, of up to 0.3 eV, and an optical one of 0.75 eV. A zero can also be false where the real crystal has a lower symmetry."}, "notes": ["The calculation keeps the crystal's symmetry, so it could miss a gap that needs orbitals or charges to order, or atoms to pair."], "values": {"band_gap_eV": 0.0}, "structure": {"cell": {"a": 7.879, "c": 19.471}, "sites": [["Y", "9d", 0.5, 0, 0.5], ["Mg", "3a", 0, 0, 0], ["Sc", "9e", 0.5, 0, 0], ["Se", "6c", 0, 0, 0.255], ["Se", "18h", 0.166, 0.834, 0.5879]], "relaxed_in": "r²SCAN", "starting_structure": "a calculated one from the Alexandria database"}, "ground_state": {"method": "r²SCAN", "program": "dft", "energy_above_hull_meV_per_atom": 24, "band_gap_eV": 0.0, "magnetic_order": "none"}, "run_times": {"this_property": ["HSE06 single point with band energies (15 atoms, 50 k-points, bands at 5 k-points): 40 s on 16 vCPUs (AMD EPYC)."]}}